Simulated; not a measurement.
{"formula": "PrRu2B2", "space_group": "Fddd", "property": "optical response and colour of a metal", "method": {"name": "r²SCAN", "program": "our DFT code", "known_error": "In our tests on 21 metals, its reflectance near 633 nm missed the measured one by 4 percentage points in the median, but by 19 to 28 in copper, TiN and AuAl₂, and in an earlier test by 38 in VN."}, "notes": ["The spectrum is that of independent particles, without local fields or spin–orbit coupling. The free electrons' damping isn't calculated, but taken as 0.1 eV. The transitions between bands are smeared by 0.1 eV, and their lifetimes, which would smooth peaks and dips, are left out.", "A reflectance is a flat surface's at normal incidence, and the colour is that of its mirror reflection in daylight. They and ε are means over polarisations. The film is free-standing and has that mean ε, and the sunlight is AM1.5G. The sphere is far smaller than the wavelength, and a value for a range is a mean over photon energy.", "The 4f electrons of Pr are held in the core, so every transition from or to them is missing.", "The lowest plasmon is taken as the first energy at which ε₁ rises through zero with an ε₂ under 2, or under 5 if that zero is sharp. The strongest peak of energy loss can lie far higher. Over 8 eV ε₁ often grazes zero, so the plasmon can be many eV wide, and another zero could have counted. Its energy hasn't been tested against measurement.", "The remaining notes are on the crystal's structure and ground state.", "Pr is calculated as trivalent, with its 4f electrons held in the core, so their moment and levels are left out. Its PAW file is pslibrary's, regenerated with an added f projector that was set by agreement with VASP."], "values": {"unscreened_plasma_energy_of_free_electrons_eV": 2.88, "least_unscreened_plasma_energy_over_polarisations_eV": 2.18, "polarisation_of_plasmon_and_onset": "along b", "interband_onset_eV": null, "reflectance_percent": {"450 nm": 49, "550 nm": 51, "633 nm": 53, "650 nm": 53}, "permittivity_at_633_nm": {"ε1": 6.5, "ε2": 24}, "interband_ε2": {"0.5 eV": 46, "0.75 eV": 30, "1 eV": 22, "1.25 eV": 20, "1.5 eV": 21, "2 eV": 24, "3 eV": 14, "5 eV": 9.2}, "colour_CIELAB": {"L*": 77, "a*": 2, "b*": 3, "C*": 4}, "sunlight_absorbed_by_an_opaque_piece_percent": 48, "daylight_through_a_10_nm_film_percent": 23, "absorption_of_a_small_sphere_in_water_um2_per_um3": {"400 to 700 nm": 13, "700 to 1350 nm": 4.8}, "mean_interband_ε2_from_800_to_2500_nm": 26}, "structure": {"origin_choice": 2, "cell": {"a": 6.499, "b": 9.167, "c": 10.031}, "sites": [["Pr", "8a", 0.125, 0.125, 0.125], ["Ru", "16g", 0.125, 0.125, 0.4886], ["B", "16f", 0.125, 0.4444, 0.125]], "relaxed_in": "r²SCAN", "starting_structure": "a calculated one from the Materials Project"}, "ground_state": {"method": "r²SCAN", "program": "our DFT code", "energy_above_hull_meV_per_atom": 0, "magnetic_order_without_4f_moments": "none"}, "notes_on_the_results": {"notes": ["The free electrons' plasma energy is 2.88 eV (2.2 along a, 3.2 along b and 3.1 along c). The plasmon is given for light polarised along b, where the crystal conducts best. That polarisation's ε₁ first rises through zero at 1.02 eV, but with an ε₂ of 18 that is too damped to count as a plasmon. The lowest zero that is sharp, or has little loss, is the plasmon at 15.42 eV.", "For light polarised along b, the ε₂ of the transitions between bands is already over 1 at 0.3 eV, the lowest energy that is looked at, so no onset is given. A clear window, in which it stays under 1 just above the plasmon, is looked for only where the plasmon lies under 5 eV.", "At 633 nm, depending on the polarisation, it reflects 56% along a, 53% along b and 51% along c, a contrast of 5 points.", "The absorption of a small sphere of it in water has no strong, clear peak between 0.5 and 5 eV, but rises to 46 μm² per μm³ by 5 eV. The sphere's plasmon needs ε₁ near −3.5 and a small ε₂.", "From 4.94 eV to 6.07 eV, ε₁ is negative for one polarisation and positive for another, and that is the widest of several such stretches. But to count as hyperbolic it has to be larger in size than ε₂ in both, and no such range is 0.05 eV wide. Within that stretch it comes nearest at 5.28 eV, where ε is 2.9 + 8.1i along a, −1.4 + 8.9i along b and −0.68 + 9.2i along c."]}, "run_times": {"this_property": ["Our DFT code, r²SCAN single point with independent-particle optics (10 atoms, 8×8×8 k-mesh, 76 empty bands): 33 min on 4 vCPUs (AMD EPYC)."]}}